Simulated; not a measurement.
{"what_changes": "the site", "about": "These values are gathered from the members' own records, and the series may have further members that aren't given here. A pair of members is compared in the methods that have both. The methods disagree on it if two put it in opposite orders, each by more than any stated margin, and it's otherwise too close to tell if one is within that margin. Signs are counted likewise. A percentage is null where the mean size is within the margin. Agreement between methods doesn't show that they're right.", "quantities": [{"quantity": "the size of ⁷¹Ga's C_Q at a metal with a share of the trapped electrons at charge 0, in MHz", "methods_and_checks": ["Plane-wave PAW DFT in VASP 6.6.1, with the potentials In_d, Ga_d_GW, Zn, O and H, at 450 eV, in a periodic amorphous cell of about 72 metal atoms, made self-consistent at the one k-point (¼, ¼, ¼). Each run begins with a rough one in PBEsol, which in a charged cell gives a BRMIX warning, as it starts from neutral atoms. Every run is a single point at a structure that r²SCAN relaxed in our DFT code, in a cell that a learned potential had quenched. A defect's structure is a minimum from a search about one site. It needn't be the lowest there, nor its charge the stable one. Its O are matched to the perfect film's by the least movement, which also names any vacant site, and a distance from the defect is from the nearest of that site and its H. r²SCAN and LAK are meta-GGAs, and HSE06 is a screened hybrid. A quadrupole coupling, as NMR sees it, is C_Q = eQV_zz/h, where V_zz is the largest principal value in size of the electric field gradient at the nucleus, with the atoms at rest and no spin. η is that tensor's asymmetry, from 0 to 1, and near 1 the sign of C_Q means little. Phys. 116, 1328, 2018), the last good to 8%. The cores are frozen, so their polarisation is left out. The atoms described are any H, any hydroxyl's O, the nearest metal to any H on metal and, where electrons are trapped, the nearby metal or pair of metals whose spheres gain most s electrons in r²SCAN. Beside an H, those must also match the metals that hold the electrons in our DFT code. If that leaves no O or no metal, the most changed one is added, which is that within 4 Å whose 1s level the defect moves most, up or down. Against PySCF's r²SCAN with all electrons in 11 small molecules, the gradients at In, Ga and Zn were on average 10 to 12% too small with the usual potentials, and 2 to 4% with semicore ones, which free the next s and p shells. With either they were about 4% too small at O, and 3% too large at H. In four cells of amorphous InGaZnO₄, semicore potentials raised In's by 10%, Ga's by 9% and Zn's by 4%. No value here is corrected for that. In five defects' cells with the usual potentials, a cutoff of 600 eV or four k-points moved an element's in r²SCAN by under 1% on average. No larger cell was tried, and no second code has repeated a film. Against seven measured couplings of Zn, Ga and O in crystalline oxides and hydroxides, r²SCAN's median miss was 20%, which misses our bar of 15%, LAK's 20% and HSE06's 18%. r²SCAN's were 20 to 26% too small at three Ga, 43% at the one Zn, and up to 17% too large at three O. With semicore potentials, which we tried afterwards, its median miss was 18%. We found none at In or H, or in a film."], "members": [{"member": "cell 1, site 118, Ga 39 (3 O)", "r²SCAN": 13.9, "LAK": 14.8, "HSE06": 14.5}, {"member": "cell 1, site 88, Ga 41 (3 O)", "r²SCAN": 21.4, "LAK": 22.2, "HSE06": 22.3}, {"note": "Its form leaves a lasting rearrangement of the film."}, {"LAK": 21.0, "HSE06": 20.5}, {"member": "cell 2, site 153, Ga 37 (3 O)", "note": "Its form leaves a lasting rearrangement of the film. Its form relaxes to another structure in HSE06.", "r²SCAN": 23.2, "LAK": 24.6, "HSE06": 24.6}, {"member": "cell 3, site 91, Ga 37 (3 O)", "r²SCAN": 15.5, "LAK": 15.5, "HSE06": 15.8}, {"r²SCAN": 7.4, "LAK": 8.7, "HSE06": 8.1}, {"member": "cell 4, site 79, Ga 26 (3 O)", "r²SCAN": 12.7, "LAK": 13.5, "HSE06": 13.3}, {"member": "cell 4, site 84, Ga 37 (3 O)"}, {"note": "Its form leaves a lasting rearrangement of the film.", "r²SCAN": 15.3, "LAK": 16.7, "HSE06": 16.4}, {"member": "cell 5, site 122, Ga 31 (4 O)", "r²SCAN": 20.2, "LAK": 21.1, "HSE06": 20.8}, {"member": "cell 5, site 145, Ga 29 (4 O)", "r²SCAN": 16.9, "HSE06": 17.5}, {"member": "cell 6, site 118, Ga 27 (3 O)", "note": "Its form leaves a lasting rearrangement of the film.", "r²SCAN": 23.0, "LAK": 24.5, "HSE06": 24.2}, {"note": "Its form leaves a lasting rearrangement of the film.", "LAK": 18.1, "HSE06": 18.6}, {"note": "Its form leaves a lasting rearrangement of the film.", "r²SCAN": 33.8, "LAK": 35.1, "HSE06": 35.5}, {"member": "cell 7, site 154, Ga 27 (3 O)", "note": "Its form is shallow in r²SCAN, and may ionise in a larger cell.", "LAK": 18.7}]}, {"quantity": "the size of ¹¹⁵In's C_Q at the most changed metal within 4 Å at charge +2, in MHz", "methods_and_checks": ["Plane-wave PAW DFT in VASP 6.6.1, with the potentials In_d, Ga_d_GW, Zn, O and H, at 450 eV, in a periodic amorphous cell of about 72 metal atoms, made self-consistent at the one k-point (¼, ¼, ¼). Each run begins with a rough one in PBEsol, which in a charged cell gives a BRMIX warning, as it starts from neutral atoms. Every run is a single point at a structure that r²SCAN relaxed in our DFT code, in a cell that a learned potential had quenched. A defect's structure is a minimum from a search about one site. It needn't be the lowest there, nor its charge the stable one. Its O are matched to the perfect film's by the least movement, which also names any vacant site, and a distance from the defect is from the nearest of that site and its H. r²SCAN and LAK are meta-GGAs, and HSE06 is a screened hybrid. A quadrupole coupling, as NMR sees it, is C_Q = eQV_zz/h, where V_zz is the largest principal value in size of the electric field gradient at the nucleus, with the atoms at rest and no spin. η is that tensor's asymmetry, from 0 to 1, and near 1 the sign of C_Q means little. Phys. 116, 1328, 2018), the last good to 8%. The cores are frozen, so their polarisation is left out. The atoms described are any H, any hydroxyl's O, the nearest metal to any H on metal and, where electrons are trapped, the nearby metal or pair of metals whose spheres gain most s electrons in r²SCAN. Beside an H, those must also match the metals that hold the electrons in our DFT code. If that leaves no O or no metal, the most changed one is added, which is that within 4 Å whose 1s level the defect moves most, up or down. Against PySCF's r²SCAN with all electrons in 11 small molecules, the gradients at In, Ga and Zn were on average 10 to 12% too small with the usual potentials, and 2 to 4% with semicore ones, which free the next s and p shells. With either they were about 4% too small at O, and 3% too large at H. In four cells of amorphous InGaZnO₄, semicore potentials raised In's by 10%, Ga's by 9% and Zn's by 4%. No value here is corrected for that. In five defects' cells with the usual potentials, a cutoff of 600 eV or four k-points moved an element's in r²SCAN by under 1% on average. No larger cell was tried, and no second code has repeated a film. Against seven measured couplings of Zn, Ga and O in crystalline oxides and hydroxides, r²SCAN's median miss was 20%, which misses our bar of 15%, LAK's 20% and HSE06's 18%. r²SCAN's were 20 to 26% too small at three Ga, 43% at the one Zn, and up to 17% too large at three O. With semicore potentials, which we tried afterwards, its median miss was 18%. We found none at In or H, or in a film."], "members": [{"member": "cell 1, site 118, In 13 (4 O)", "r²SCAN": 405.0, "LAK": 399.0, "HSE06": 437.0}, {"member": "cell 1, site 158, In 12 (5 O)", "note": "Its form leaves a lasting rearrangement of the film.", "r²SCAN": 131.0, "LAK": 131.0}, {"member": "cell 1, site 88, In 18 (5 O)", "r²SCAN": 323.0, "LAK": 320.0, "HSE06": 341.0}, {"note": "Its form relaxes to another structure in HSE06.", "r²SCAN": 289.0, "LAK": 286.0, "HSE06": 303.0}, {"r²SCAN": 187.0, "LAK": 187.0, "HSE06": 196.0}, {"r²SCAN": 321.0, "LAK": 317.0, "HSE06": 337.0}, {"member": "cell 2, site 153, from a later search, In 0 (5 O)", "note": "Its form leaves a lasting rearrangement of the film.", "r²SCAN": 274.0, "LAK": 269.0, "HSE06": 289.0}, {"note": "Its form lies over another that a wider search found at its site.", "r²SCAN": 282.0, "LAK": 276.0, "HSE06": 302.0}, {"member": "cell 3, site 167, In 7 (6 O)", "note": "Its form relaxes to another structure in HSE06.", "LAK": 181.0, "HSE06": 194.0}, {"member": "cell 7, site 145, In 6 (4 O)", "note": "Its form leaves a lasting rearrangement of the film.", "r²SCAN": 309.0, "LAK": 302.0, "HSE06": 328.0}, {"member": "cell 8, site 156, In 16 (5 O)", "r²SCAN": 370.0, "LAK": 363.0, "HSE06": 389.0}, {"member": "cell 8, site 81, In 11 (5 O)", "note": "Its form leaves a lasting rearrangement of the film. Its form relaxes to another structure in HSE06.", "r²SCAN": 173.0, "LAK": 171.0}]}, {"quantity": "the size of ¹¹⁵In's C_Q at a metal with a share of the trapped electrons at charge 0, in MHz", "methods_and_checks": ["Plane-wave PAW DFT in VASP 6.6.1, with the potentials In_d, Ga_d_GW, Zn, O and H, at 450 eV, in a periodic amorphous cell of about 72 metal atoms, made self-consistent at the one k-point (¼, ¼, ¼). Each run begins with a rough one in PBEsol, which in a charged cell gives a BRMIX warning, as it starts from neutral atoms. Every run is a single point at a structure that r²SCAN relaxed in our DFT code, in a cell that a learned potential had quenched. A defect's structure is a minimum from a search about one site. It needn't be the lowest there, nor its charge the stable one. Its O are matched to the perfect film's by the least movement, which also names any vacant site, and a distance from the defect is from the nearest of that site and its H. r²SCAN and LAK are meta-GGAs, and HSE06 is a screened hybrid. A quadrupole coupling, as NMR sees it, is C_Q = eQV_zz/h, where V_zz is the largest principal value in size of the electric field gradient at the nucleus, with the atoms at rest and no spin. η is that tensor's asymmetry, from 0 to 1, and near 1 the sign of C_Q means little. Phys. 116, 1328, 2018), the last good to 8%. The cores are frozen, so their polarisation is left out. The atoms described are any H, any hydroxyl's O, the nearest metal to any H on metal and, where electrons are trapped, the nearby metal or pair of metals whose spheres gain most s electrons in r²SCAN. Beside an H, those must also match the metals that hold the electrons in our DFT code. If that leaves no O or no metal, the most changed one is added, which is that within 4 Å whose 1s level the defect moves most, up or down. Against PySCF's r²SCAN with all electrons in 11 small molecules, the gradients at In, Ga and Zn were on average 10 to 12% too small with the usual potentials, and 2 to 4% with semicore ones, which free the next s and p shells. With either they were about 4% too small at O, and 3% too large at H. In four cells of amorphous InGaZnO₄, semicore potentials raised In's by 10%, Ga's by 9% and Zn's by 4%. No value here is corrected for that. In five defects' cells with the usual potentials, a cutoff of 600 eV or four k-points moved an element's in r²SCAN by under 1% on average. No larger cell was tried, and no second code has repeated a film. Against seven measured couplings of Zn, Ga and O in crystalline oxides and hydroxides, r²SCAN's median miss was 20%, which misses our bar of 15%, LAK's 20% and HSE06's 18%. r²SCAN's were 20 to 26% too small at three Ga, 43% at the one Zn, and up to 17% too large at three O. With semicore potentials, which we tried afterwards, its median miss was 18%. We found none at In or H, or in a film."], "members": [{"member": "cell 1, site 118, In 17 (4 O)", "r²SCAN": 138.0, "LAK": 139.0, "HSE06": 151.0}, {"member": "cell 1, site 158, In 3 (4 O)", "r²SCAN": 345.0, "LAK": 355.0, "HSE06": 368.0}, {"member": "cell 1, site 88, In 1 (5 O)", "r²SCAN": 155.0, "LAK": 163.0, "HSE06": 168.0}, {"LAK": 208.0, "HSE06": 216.0}, {"note": "Its form relaxes to another structure in HSE06."}, {"note": "Its form relaxes to another structure in HSE06."}, {"r²SCAN": 342.0, "LAK": 338.0, "HSE06": 360.0}, {"r²SCAN": 243.0, "LAK": 246.0, "HSE06": 262.0}, {"member": "cell 3, site 167, In 7 (5 O)", "r²SCAN": 310.0, "LAK": 310.0, "HSE06": 329.0}, {"note": "Its form relaxes to another structure in HSE06.", "r²SCAN": 158.0, "HSE06": 170.0}, {"member": "cell 4, site 79, In 13 (5 O)", "r²SCAN": 128.0, "LAK": 143.0, "HSE06": 141.0}, {"member": "cell 5, site 112, In 13 (3 O)", "note": "Its form leaves a lasting rearrangement of the film.", "r²SCAN": 384.0, "LAK": 385.0, "HSE06": 401.0}, {"member": "cell 5, site 112, In 4 (4 O)", "note": "Its form leaves a lasting rearrangement of the film.", "LAK": 135.0, "HSE06": 138.0}, {"member": "cell 5, site 122, In 0 (3 O)", "r²SCAN": 311.0, "LAK": 316.0, "HSE06": 333.0}, {"member": "cell 5, site 145, In 10 (4 O)", "r²SCAN": 122.0, "LAK": 112.0, "HSE06": 129.0}, {"member": "cell 6, site 118, In 19 (5 O)", "note": "Its form leaves a lasting rearrangement of the film.", "r²SCAN": 275.0, "LAK": 280.0, "HSE06": 291.0}, {"member": "cell 6, site 80, In 11 (4 O)"}, {"note": "Its form leaves a lasting rearrangement of the film. Its form relaxes to another structure in HSE06."}, {"member": "cell 7, site 145, In 6 (4 O)", "note": "Its form leaves a lasting rearrangement of the film.", "r²SCAN": 349.0, "LAK": 358.0, "HSE06": 377.0}, {"member": "cell 7, site 73, In 10 (3 O)", "note": "Its form relaxes to another structure in HSE06.", "r²SCAN": 253.0, "LAK": 258.0, "HSE06": 268.0}, {"member": "cell 7, site 73, In 2 (5 O)", "note": "Its form relaxes to another structure in HSE06.", "r²SCAN": 227.0, "LAK": 219.0, "HSE06": 239.0}, {"member": "cell 8, site 125, In 20 (3 O)", "r²SCAN": 348.0, "LAK": 353.0, "HSE06": 374.0}, {"member": "cell 8, site 156, In 16 (4 O)", "r²SCAN": 247.0, "HSE06": 262.0}, {"member": "cell 8, site 81, In 1 (4 O)", "r²SCAN": 395.0, "LAK": 406.0, "HSE06": 421.0}, {"member": "cell 8, site 81, In 13 (3 O)", "r²SCAN": 247.0, "HSE06": 260.0}]}, {"quantity": "the size of ¹⁷O's C_Q at the most changed O within 4 Å at charge +2, in MHz", "methods_and_checks": ["Plane-wave PAW DFT in VASP 6.6.1, with the potentials In_d, Ga_d_GW, Zn, O and H, at 450 eV, in a periodic amorphous cell of about 72 metal atoms, made self-consistent at the one k-point (¼, ¼, ¼). Each run begins with a rough one in PBEsol, which in a charged cell gives a BRMIX warning, as it starts from neutral atoms. Every run is a single point at a structure that r²SCAN relaxed in our DFT code, in a cell that a learned potential had quenched. A defect's structure is a minimum from a search about one site. It needn't be the lowest there, nor its charge the stable one. Its O are matched to the perfect film's by the least movement, which also names any vacant site, and a distance from the defect is from the nearest of that site and its H. r²SCAN and LAK are meta-GGAs, and HSE06 is a screened hybrid. A quadrupole coupling, as NMR sees it, is C_Q = eQV_zz/h, where V_zz is the largest principal value in size of the electric field gradient at the nucleus, with the atoms at rest and no spin. η is that tensor's asymmetry, from 0 to 1, and near 1 the sign of C_Q means little. Phys. 116, 1328, 2018), the last good to 8%. The cores are frozen, so their polarisation is left out. The atoms described are any H, any hydroxyl's O, the nearest metal to any H on metal and, where electrons are trapped, the nearby metal or pair of metals whose spheres gain most s electrons in r²SCAN. Beside an H, those must also match the metals that hold the electrons in our DFT code. If that leaves no O or no metal, the most changed one is added, which is that within 4 Å whose 1s level the defect moves most, up or down. Against PySCF's r²SCAN with all electrons in 11 small molecules, the gradients at In, Ga and Zn were on average 10 to 12% too small with the usual potentials, and 2 to 4% with semicore ones, which free the next s and p shells. With either they were about 4% too small at O, and 3% too large at H. In four cells of amorphous InGaZnO₄, semicore potentials raised In's by 10%, Ga's by 9% and Zn's by 4%. No value here is corrected for that. In five defects' cells with the usual potentials, a cutoff of 600 eV or four k-points moved an element's in r²SCAN by under 1% on average. No larger cell was tried, and no second code has repeated a film. Against seven measured couplings of Zn, Ga and O in crystalline oxides and hydroxides, r²SCAN's median miss was 20%, which misses our bar of 15%, LAK's 20% and HSE06's 18%. r²SCAN's were 20 to 26% too small at three Ga, 43% at the one Zn, and up to 17% too large at three O. With semicore potentials, which we tried afterwards, its median miss was 18%. We found none at In or H, or in a film."], "members": [{"member": "cell 1, site 118, O 159 (Ga2Zn)", "r²SCAN": 5.09, "LAK": 4.79, "HSE06": 5.24}, {"note": "Its form leaves a lasting rearrangement of the film.", "r²SCAN": 2.42, "LAK": 2.29, "HSE06": 2.6}, {"member": "cell 1, site 158, O 84 (InGaZn2)", "note": "Its form leaves a lasting rearrangement of the film.", "r²SCAN": 2.13, "LAK": 2.07, "HSE06": 2.24}, {"member": "cell 1, site 88, O 159 (Ga2Zn)", "r²SCAN": 3.41, "LAK": 3.27, "HSE06": 3.51}, {"note": "Its form relaxes to another structure in HSE06.", "r²SCAN": 5.73, "LAK": 5.3, "HSE06": 5.98}, {"r²SCAN": 1.92, "LAK": 1.84, "HSE06": 2.06}, {"r²SCAN": 4.76, "LAK": 4.58, "HSE06": 4.92}, {"member": "cell 2, site 153, O 140 (In2Ga2)", "note": "Its form leaves a lasting rearrangement of the film. Its form lies over another that a wider search found at its site.", "r²SCAN": 3.17, "LAK": 2.93, "HSE06": 3.34}, {"note": "Its form leaves a lasting rearrangement of the film.", "r²SCAN": 3.12, "LAK": 2.88, "HSE06": 3.23}, {"note": "Its form lies over another that a wider search found at its site.", "r²SCAN": 3.8, "LAK": 3.52, "HSE06": 4.01}, {"note": "Its form lies over another that a wider search found at its site.", "r²SCAN": 1.76, "LAK": 1.66, "HSE06": 1.87}, {"LAK": 1.0}, {"member": "cell 3, site 167, O 150 (InGaZn2)", "note": "Its form relaxes to another structure in HSE06.", "r²SCAN": 5.04, "LAK": 4.88, "HSE06": 5.18}, {"member": "cell 3, site 91, O 150 (InZn2)", "r²SCAN": 3.84, "LAK": 3.55, "HSE06": 3.99}, {"member": "cell 4, site 79, O 106 (InGa2)", "r²SCAN": 6.65, "LAK": 6.2, "HSE06": 6.88}, {"member": "cell 4, site 84, O 89 (InGa2)", "note": "Its form leaves a lasting rearrangement of the film.", "r²SCAN": 5.84, "LAK": 5.38, "HSE06": 6.06}, {"member": "cell 5, site 112, O 78 (InGa2)", "note": "Its form leaves a lasting rearrangement of the film.", "r²SCAN": 3.52, "LAK": 3.28, "HSE06": 3.68}, {"note": "Its form leaves a lasting rearrangement of the film.", "LAK": 0.8}, {"member": "cell 5, site 122, O 88 (InGa2)", "r²SCAN": 6.0, "LAK": 5.63, "HSE06": 6.23}, {"member": "cell 5, site 145, O 127 (InGa2Zn)", "r²SCAN": 2.9, "LAK": 2.82}, {"r²SCAN": 3.17, "LAK": 3.04, "HSE06": 3.29}, {"member": "cell 6, site 118, O 79 (In2Zn2)", "note": "Its form leaves a lasting rearrangement of the film.", "r²SCAN": 2.7, "LAK": 2.59, "HSE06": 2.81}, {"note": "Its form leaves a lasting rearrangement of the film.", "r²SCAN": 6.28, "LAK": 5.87, "HSE06": 6.5}, {"r²SCAN": 5.88, "LAK": 5.41, "HSE06": 6.16}, {"note": "Its form leaves a lasting rearrangement of the film.", "r²SCAN": 2.02, "LAK": 1.97, "HSE06": 2.05}, {"member": "cell 7, site 145, O 89 (In2Ga)", "note": "Its form leaves a lasting rearrangement of the film.", "r²SCAN": 5.45, "LAK": 4.97, "HSE06": 5.71}, {"member": "cell 7, site 154, O 140 (In2Zn2)", "note": "Its form leaves a lasting rearrangement of the film.", "r²SCAN": 2.31, "LAK": 2.18, "HSE06": 2.45}, {"member": "cell 7, site 73, O 111 (GaZn2)", "note": "Its form leaves a lasting rearrangement of the film. Its form lies over another that a wider search found at its site.", "r²SCAN": 5.66, "LAK": 5.25, "HSE06": 5.85}, {"note": "Its form leaves a lasting rearrangement of the film."}, {"member": "cell 8, site 125, O 159 (InGa2)", "r²SCAN": 5.72, "LAK": 5.29, "HSE06": 5.98}, {"member": "cell 8, site 156, O 73 (In2Ga)", "r²SCAN": 6.55, "LAK": 6.2, "HSE06": 6.75}, {"member": "cell 8, site 81, O 127 (In2Ga)", "note": "Its form leaves a lasting rearrangement of the film. Its form relaxes to another structure in HSE06.", "r²SCAN": 7.14, "LAK": 6.8, "HSE06": 7.35}]}, {"quantity": "the size of ¹⁷O's C_Q at the most changed O within 4 Å at charge 0, in MHz", "methods_and_checks": ["Plane-wave PAW DFT in VASP 6.6.1, with the potentials In_d, Ga_d_GW, Zn, O and H, at 450 eV, in a periodic amorphous cell of about 72 metal atoms, made self-consistent at the one k-point (¼, ¼, ¼). Each run begins with a rough one in PBEsol, which in a charged cell gives a BRMIX warning, as it starts from neutral atoms. Every run is a single point at a structure that r²SCAN relaxed in our DFT code, in a cell that a learned potential had quenched. A defect's structure is a minimum from a search about one site. It needn't be the lowest there, nor its charge the stable one. Its O are matched to the perfect film's by the least movement, which also names any vacant site, and a distance from the defect is from the nearest of that site and its H. r²SCAN and LAK are meta-GGAs, and HSE06 is a screened hybrid. A quadrupole coupling, as NMR sees it, is C_Q = eQV_zz/h, where V_zz is the largest principal value in size of the electric field gradient at the nucleus, with the atoms at rest and no spin. η is that tensor's asymmetry, from 0 to 1, and near 1 the sign of C_Q means little. Phys. 116, 1328, 2018), the last good to 8%. The cores are frozen, so their polarisation is left out. The atoms described are any H, any hydroxyl's O, the nearest metal to any H on metal and, where electrons are trapped, the nearby metal or pair of metals whose spheres gain most s electrons in r²SCAN. Beside an H, those must also match the metals that hold the electrons in our DFT code. If that leaves no O or no metal, the most changed one is added, which is that within 4 Å whose 1s level the defect moves most, up or down. Against PySCF's r²SCAN with all electrons in 11 small molecules, the gradients at In, Ga and Zn were on average 10 to 12% too small with the usual potentials, and 2 to 4% with semicore ones, which free the next s and p shells. With either they were about 4% too small at O, and 3% too large at H. In four cells of amorphous InGaZnO₄, semicore potentials raised In's by 10%, Ga's by 9% and Zn's by 4%. No value here is corrected for that. In five defects' cells with the usual potentials, a cutoff of 600 eV or four k-points moved an element's in r²SCAN by under 1% on average. No larger cell was tried, and no second code has repeated a film. Against seven measured couplings of Zn, Ga and O in crystalline oxides and hydroxides, r²SCAN's median miss was 20%, which misses our bar of 15%, LAK's 20% and HSE06's 18%. r²SCAN's were 20 to 26% too small at three Ga, 43% at the one Zn, and up to 17% too large at three O. With semicore potentials, which we tried afterwards, its median miss was 18%. We found none at In or H, or in a film."], "members": [{"member": "cell 1, site 118, O 83 (InZn3)", "r²SCAN": 2.58, "LAK": 2.48, "HSE06": 2.64}, {"r²SCAN": 3.73, "LAK": 3.52, "HSE06": 3.91}, {"member": "cell 1, site 158, O 84 (InGaZn2)", "r²SCAN": 2.66, "HSE06": 2.85}, {"member": "cell 1, site 88, O 123 (In3)", "r²SCAN": 3.86, "LAK": 3.48, "HSE06": 4.15}, {"note": "Its form leaves a lasting rearrangement of the film.", "r²SCAN": 3.39, "LAK": 3.2, "HSE06": 3.5}, {"r²SCAN": 4.02, "LAK": 3.64, "HSE06": 4.23}, {"member": "cell 2, site 153, O 129 (In2Zn2)", "note": "Its form leaves a lasting rearrangement of the film. Its form relaxes to another structure in HSE06.", "r²SCAN": 1.33, "LAK": 1.22, "HSE06": 1.53}, {"note": "Its form relaxes to another structure in HSE06.", "r²SCAN": 5.93, "LAK": 5.53, "HSE06": 6.23}, {"r²SCAN": 2.89, "LAK": 2.73, "HSE06": 2.98}, {"member": "cell 3, site 167, O 139 (In3Ga)", "r²SCAN": 2.94, "LAK": 2.78, "HSE06": 3.02}, {"member": "cell 3, site 91, O 83 (InGaZn)", "r²SCAN": 3.51, "LAK": 3.34, "HSE06": 3.69}, {"r²SCAN": 3.59, "LAK": 3.34}, {"note": "Its form relaxes to another structure in HSE06.", "r²SCAN": 3.82, "LAK": 3.76, "HSE06": 3.88}, {"member": "cell 4, site 79, O 81 (GaZn3)", "r²SCAN": 2.69, "LAK": 2.55, "HSE06": 2.8}, {"member": "cell 5, site 112, O 163 (In2Zn2)", "note": "Its form leaves a lasting rearrangement of the film.", "r²SCAN": 2.35, "LAK": 2.21, "HSE06": 2.44}, {"note": "Its form leaves a lasting rearrangement of the film.", "r²SCAN": 1.28, "LAK": 1.24, "HSE06": 1.35}, {"r²SCAN": 1.9, "LAK": 1.79, "HSE06": 1.91}, {"member": "cell 5, site 145, O 147 (In3Zn)", "r²SCAN": 2.43, "LAK": 2.3, "HSE06": 2.6}, {"r²SCAN": 2.72, "HSE06": 2.77}, {"member": "cell 6, site 118, O 106 (In3)", "note": "Its form leaves a lasting rearrangement of the film.", "r²SCAN": 3.94, "LAK": 3.54, "HSE06": 4.21}, {"note": "Its form leaves a lasting rearrangement of the film.", "r²SCAN": 5.96, "LAK": 5.72, "HSE06": 6.05}, {"member": "cell 6, site 80, O 87 (In2Zn2)", "r²SCAN": 3.11, "LAK": 2.94, "HSE06": 3.28}, {"note": "Its form leaves a lasting rearrangement of the film. Its form relaxes to another structure in HSE06.", "r²SCAN": 4.53, "LAK": 4.1, "HSE06": 4.76}, {"member": "cell 7, site 145, O 89 (In2Ga)", "note": "Its form leaves a lasting rearrangement of the film.", "LAK": 5.09, "HSE06": 5.81}, {"member": "cell 7, site 154, O 93 (InZn3)", "note": "Its form is shallow in r²SCAN, and may ionise in a larger cell.", "LAK": 2.29}, {"member": "cell 7, site 73, O 148 (InGa2)", "note": "Its form relaxes to another structure in HSE06.", "r²SCAN": 5.88, "LAK": 5.55, "HSE06": 6.1}, {"r²SCAN": 5.89, "LAK": 5.49, "HSE06": 6.09}, {"member": "cell 8, site 125, O 160 (InGaZn)", "r²SCAN": 5.44, "LAK": 5.1, "HSE06": 5.67}, {"member": "cell 8, site 156, O 82 (In3)", "r²SCAN": 3.9, "LAK": 3.61, "HSE06": 4.15}, {"member": "cell 8, site 81, O 81 (In3)", "r²SCAN": 4.59, "LAK": 4.18}]}, {"quantity": "the size of ⁶⁷Zn's C_Q at the most changed metal within 4 Å at charge +2, in MHz", "methods_and_checks": ["Plane-wave PAW DFT in VASP 6.6.1, with the potentials In_d, Ga_d_GW, Zn, O and H, at 450 eV, in a periodic amorphous cell of about 72 metal atoms, made self-consistent at the one k-point (¼, ¼, ¼). Each run begins with a rough one in PBEsol, which in a charged cell gives a BRMIX warning, as it starts from neutral atoms. Every run is a single point at a structure that r²SCAN relaxed in our DFT code, in a cell that a learned potential had quenched. A defect's structure is a minimum from a search about one site. It needn't be the lowest there, nor its charge the stable one. Its O are matched to the perfect film's by the least movement, which also names any vacant site, and a distance from the defect is from the nearest of that site and its H. r²SCAN and LAK are meta-GGAs, and HSE06 is a screened hybrid. A quadrupole coupling, as NMR sees it, is C_Q = eQV_zz/h, where V_zz is the largest principal value in size of the electric field gradient at the nucleus, with the atoms at rest and no spin. η is that tensor's asymmetry, from 0 to 1, and near 1 the sign of C_Q means little. Phys. 116, 1328, 2018), the last good to 8%. The cores are frozen, so their polarisation is left out. The atoms described are any H, any hydroxyl's O, the nearest metal to any H on metal and, where electrons are trapped, the nearby metal or pair of metals whose spheres gain most s electrons in r²SCAN. Beside an H, those must also match the metals that hold the electrons in our DFT code. If that leaves no O or no metal, the most changed one is added, which is that within 4 Å whose 1s level the defect moves most, up or down. Against PySCF's r²SCAN with all electrons in 11 small molecules, the gradients at In, Ga and Zn were on average 10 to 12% too small with the usual potentials, and 2 to 4% with semicore ones, which free the next s and p shells. With either they were about 4% too small at O, and 3% too large at H. In four cells of amorphous InGaZnO₄, semicore potentials raised In's by 10%, Ga's by 9% and Zn's by 4%. No value here is corrected for that. In five defects' cells with the usual potentials, a cutoff of 600 eV or four k-points moved an element's in r²SCAN by under 1% on average. No larger cell was tried, and no second code has repeated a film. Against seven measured couplings of Zn, Ga and O in crystalline oxides and hydroxides, r²SCAN's median miss was 20%, which misses our bar of 15%, LAK's 20% and HSE06's 18%. r²SCAN's were 20 to 26% too small at three Ga, 43% at the one Zn, and up to 17% too large at three O. With semicore potentials, which we tried afterwards, its median miss was 18%. We found none at In or H, or in a film."], "members": [{"note": "Its form leaves a lasting rearrangement of the film.", "r²SCAN": 25.2, "LAK": 25.6, "HSE06": 25.6}, {"member": "cell 2, site 153, Zn 55 (4 O)", "note": "Its form leaves a lasting rearrangement of the film. Its form lies over another that a wider search found at its site.", "r²SCAN": 37.5, "LAK": 38.0, "HSE06": 39.2}, {"note": "Its form lies over another that a wider search found at its site.", "r²SCAN": 18.3, "LAK": 18.6, "HSE06": 18.8}, {"member": "cell 3, site 91, Zn 57 (4 O)", "r²SCAN": 28.7, "LAK": 29.2, "HSE06": 29.5}, {"note": "Its form leaves a lasting rearrangement of the film."}, {"r²SCAN": 15.0, "LAK": 15.3, "HSE06": 15.4}, {"member": "cell 6, site 118, Zn 70 (3 O)", "note": "Its form leaves a lasting rearrangement of the film.", "r²SCAN": 49.4, "LAK": 50.1, "HSE06": 50.0}, {"member": "cell 6, site 80, Zn 48 (3 O)", "r²SCAN": 49.4, "LAK": 49.3, "HSE06": 52.3}, {"member": "cell 7, site 154, Zn 50 (4 O)", "note": "Its form leaves a lasting rearrangement of the film.", "r²SCAN": 44.3, "LAK": 45.1, "HSE06": 44.6}, {"note": "Its form leaves a lasting rearrangement of the film.", "r²SCAN": 49.5, "LAK": 50.2, "HSE06": 50.6}, {"member": "cell 8, site 125, Zn 67 (4 O)", "r²SCAN": 37.9, "LAK": 38.5, "HSE06": 38.6}]}, {"quantity": "the size of ⁶⁷Zn's C_Q at a metal with a share of the trapped electrons at charge 0, in MHz", "methods_and_checks": ["Plane-wave PAW DFT in VASP 6.6.1, with the potentials In_d, Ga_d_GW, Zn, O and H, at 450 eV, in a periodic amorphous cell of about 72 metal atoms, made self-consistent at the one k-point (¼, ¼, ¼). Each run begins with a rough one in PBEsol, which in a charged cell gives a BRMIX warning, as it starts from neutral atoms. Every run is a single point at a structure that r²SCAN relaxed in our DFT code, in a cell that a learned potential had quenched. A defect's structure is a minimum from a search about one site. It needn't be the lowest there, nor its charge the stable one. Its O are matched to the perfect film's by the least movement, which also names any vacant site, and a distance from the defect is from the nearest of that site and its H. r²SCAN and LAK are meta-GGAs, and HSE06 is a screened hybrid. A quadrupole coupling, as NMR sees it, is C_Q = eQV_zz/h, where V_zz is the largest principal value in size of the electric field gradient at the nucleus, with the atoms at rest and no spin. η is that tensor's asymmetry, from 0 to 1, and near 1 the sign of C_Q means little. Phys. 116, 1328, 2018), the last good to 8%. The cores are frozen, so their polarisation is left out. The atoms described are any H, any hydroxyl's O, the nearest metal to any H on metal and, where electrons are trapped, the nearby metal or pair of metals whose spheres gain most s electrons in r²SCAN. Beside an H, those must also match the metals that hold the electrons in our DFT code. If that leaves no O or no metal, the most changed one is added, which is that within 4 Å whose 1s level the defect moves most, up or down. Against PySCF's r²SCAN with all electrons in 11 small molecules, the gradients at In, Ga and Zn were on average 10 to 12% too small with the usual potentials, and 2 to 4% with semicore ones, which free the next s and p shells. With either they were about 4% too small at O, and 3% too large at H. In four cells of amorphous InGaZnO₄, semicore potentials raised In's by 10%, Ga's by 9% and Zn's by 4%. No value here is corrected for that. In five defects' cells with the usual potentials, a cutoff of 600 eV or four k-points moved an element's in r²SCAN by under 1% on average. No larger cell was tried, and no second code has repeated a film. Against seven measured couplings of Zn, Ga and O in crystalline oxides and hydroxides, r²SCAN's median miss was 20%, which misses our bar of 15%, LAK's 20% and HSE06's 18%. r²SCAN's were 20 to 26% too small at three Ga, 43% at the one Zn, and up to 17% too large at three O. With semicore potentials, which we tried afterwards, its median miss was 18%. We found none at In or H, or in a film."], "members": [{"note": "Its form leaves a lasting rearrangement of the film.", "r²SCAN": 9.9, "LAK": 9.3, "HSE06": 9.6}, {"member": "cell 2, site 153, Zn 65 (3 O)", "note": "Its form leaves a lasting rearrangement of the film. Its form relaxes to another structure in HSE06.", "r²SCAN": 11.8, "LAK": 12.8, "HSE06": 13.0}, {"member": "cell 3, site 167, Zn 65 (3 O)", "r²SCAN": 16.2, "LAK": 17.5, "HSE06": 17.5}, {"member": "cell 3, site 91, Zn 70 (2 O)", "r²SCAN": 41.0, "LAK": 42.3, "HSE06": 42.5}, {"r²SCAN": 46.6, "LAK": 47.5, "HSE06": 47.8}, {"note": "Its form relaxes to another structure in HSE06.", "r²SCAN": 41.3, "LAK": 42.5, "HSE06": 42.4}, {"member": "cell 4, site 84, Zn 51 (3 O)"}, {"member": "cell 7, site 145, Zn 63 (4 O)", "note": "Its form leaves a lasting rearrangement of the film.", "r²SCAN": 21.2, "LAK": 22.1, "HSE06": 22.3}, {"LAK": 19.6, "HSE06": 19.8}, {"r²SCAN": 22.1, "LAK": 22.8, "HSE06": 23.9}, {"member": "cell 8, site 125, Zn 68 (3 O)", "r²SCAN": 27.8, "LAK": 28.6, "HSE06": 29.3}]}, {"quantity": "the size of ⁷¹Ga's C_Q at the most changed metal within 4 Å at charge +2, in MHz", "methods_and_checks": ["Plane-wave PAW DFT in VASP 6.6.1, with the potentials In_d, Ga_d_GW, Zn, O and H, at 450 eV, in a periodic amorphous cell of about 72 metal atoms, made self-consistent at the one k-point (¼, ¼, ¼). Each run begins with a rough one in PBEsol, which in a charged cell gives a BRMIX warning, as it starts from neutral atoms. Every run is a single point at a structure that r²SCAN relaxed in our DFT code, in a cell that a learned potential had quenched. A defect's structure is a minimum from a search about one site. It needn't be the lowest there, nor its charge the stable one. Its O are matched to the perfect film's by the least movement, which also names any vacant site, and a distance from the defect is from the nearest of that site and its H. r²SCAN and LAK are meta-GGAs, and HSE06 is a screened hybrid. A quadrupole coupling, as NMR sees it, is C_Q = eQV_zz/h, where V_zz is the largest principal value in size of the electric field gradient at the nucleus, with the atoms at rest and no spin. η is that tensor's asymmetry, from 0 to 1, and near 1 the sign of C_Q means little. Phys. 116, 1328, 2018), the last good to 8%. The cores are frozen, so their polarisation is left out. The atoms described are any H, any hydroxyl's O, the nearest metal to any H on metal and, where electrons are trapped, the nearby metal or pair of metals whose spheres gain most s electrons in r²SCAN. Beside an H, those must also match the metals that hold the electrons in our DFT code. If that leaves no O or no metal, the most changed one is added, which is that within 4 Å whose 1s level the defect moves most, up or down. Against PySCF's r²SCAN with all electrons in 11 small molecules, the gradients at In, Ga and Zn were on average 10 to 12% too small with the usual potentials, and 2 to 4% with semicore ones, which free the next s and p shells. With either they were about 4% too small at O, and 3% too large at H. In four cells of amorphous InGaZnO₄, semicore potentials raised In's by 10%, Ga's by 9% and Zn's by 4%. No value here is corrected for that. In five defects' cells with the usual potentials, a cutoff of 600 eV or four k-points moved an element's in r²SCAN by under 1% on average. No larger cell was tried, and no second code has repeated a film. Against seven measured couplings of Zn, Ga and O in crystalline oxides and hydroxides, r²SCAN's median miss was 20%, which misses our bar of 15%, LAK's 20% and HSE06's 18%. r²SCAN's were 20 to 26% too small at three Ga, 43% at the one Zn, and up to 17% too large at three O. With semicore potentials, which we tried afterwards, its median miss was 18%. We found none at In or H, or in a film."], "members": [{"member": "cell 4, site 79, Ga 26 (3 O)", "r²SCAN": 60.3, "LAK": 60.3, "HSE06": 62.7}, {"member": "cell 4, site 84, Ga 31 (4 O)", "note": "Its form leaves a lasting rearrangement of the film.", "r²SCAN": 33.1}, {"member": "cell 5, site 112, Ga 39 (4 O)", "note": "Its form leaves a lasting rearrangement of the film.", "r²SCAN": 36.6, "LAK": 36.5, "HSE06": 37.7}, {"member": "cell 5, site 122, Ga 31 (4 O)", "r²SCAN": 47.6, "LAK": 47.6, "HSE06": 49.1}, {"member": "cell 5, site 145, Ga 29 (4 O)", "r²SCAN": 27.7, "HSE06": 28.9}, {"note": "Its form leaves a lasting rearrangement of the film.", "r²SCAN": 28.6, "LAK": 28.6, "HSE06": 29.9}, {"note": "Its form leaves a lasting rearrangement of the film.", "r²SCAN": 23.4}, {"member": "cell 7, site 73, Ga 29 (4 O)", "note": "Its form leaves a lasting rearrangement of the film. Its form lies over another that a wider search found at its site.", "r²SCAN": 27.2, "LAK": 27.2, "HSE06": 28.5}]}]}